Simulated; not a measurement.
{"formula": "K4Cu3F10", "space_group": "I4/mmm", "property": "magnetic ground state among collinear orders", "method": {"name": "r²SCAN", "program": "dft", "known_error": "On oxides and halides that come out as metals without a U in our tests, it told rightly whether a magnet has a net moment or is an antiferromagnet in 25 of 44, and gave moments to 32 of 38 that have no magnetic order. Its competing phases and elements may have used any of our builds. Put on one zero, their energies agreed within 0.13 meV per atom in nine of ten, but about one magnetic run in fifty ended in another state."}, "notes": ["The moments are spins alone, and a site's is that within a sphere whose radius is about 0.4 of its atom's shortest bond.", "A label such as Cu1 counts that element's sites, in the structure's order.", "Without a U, r²SCAN can turn an insulating oxide or halide with moments into a metal.", "r²SCAN can give a metal moments that are too large, or that the real one lacks, and can choose the wrong order."], "caution": "Some of these results are doubtful; see the notes after them.", "values": {"magnetic_order": "ferromagnetic", "kind_of_order_is_decided_in_this_method": false, "net_moment_μB_per_formula_unit": 3.0, "magnetisation_T": 0.15, "site_moments_μB": {"Cu1": 0.68, "Cu2": 0.81, "F1": 0.07, "F2": 0.08, "F3": 0.06, "F4": 0.07}, "spin_polarisation_at_fermi_level_percent": -100, "whole_band_gap_of_the_insulating_spin_eV": 4.27, "list_of_orders": [{"order": "parallel spins", "energy_meV_per_magnetic_atom": 0}, {"order": "spins opposed in none of the Cu1–Cu2 pairs at 4.02 Å, none of the Cu1–Cu1 pairs at 4.04 Å, none of the Cu2–Cu2 pairs at 4.04 Å and all at 6.98 Å", "energy_meV_per_magnetic_atom": 0.0}, {"order": "spins opposed in half of the Cu1–Cu2 pairs at 4.02 Å, none of the Cu1–Cu1 pairs at 4.04 Å, none of the Cu2–Cu2 pairs at 4.04 Å and all at 6.98 Å", "energy_meV_per_magnetic_atom": 6.2}, {"order": "spins opposed in all of the Cu1–Cu2 pairs at 4.02 Å, all of the Cu1–Cu1 pairs at 4.04 Å, all of the Cu2–Cu2 pairs at 4.04 Å and half at 6.98 Å", "energy_meV_per_magnetic_atom": 73}]}, "structure": {"cell": {"a": 4.036, "c": 28.837}, "sites": [["K", "4e", 0, 0, 0.2981], ["K", "4e", 0, 0, 0.4307], ["Cu", "2a", 0, 0, 0], ["Cu", "4e", 0, 0, 0.1395], ["F", "4c", 0, 0.5, 0], ["F", "4e", 0, 0, 0.0727], ["F", "4e", 0, 0, 0.2069], ["F", "8g", 0, 0.5, 0.139]], "relaxed_in": "r²SCAN", "starting_structure": "a calculated one from the Alexandria database"}, "ground_state": {"method": "r²SCAN", "program": "dft", "energy_above_hull_meV_per_atom": 19}, "notes_on_the_results": {"notes": ["By their coarse meshes of k-points, the list's energies can be several meV off.", "The polarisation is averaged over about 0.1 eV, and is negative since it favours the minority spin.", "Learned potentials relaxed some other structures of this formula and put them higher, and DFT didn't calculate them, so one may still be lower.", "The magnetic order is undecided, since the lowest states are too close to rank with confidence. One of them has opposed spins and no net moment, and the values are for another. The pairs that F bridges at over 140° are Cu–F–Cu at 4.03 Å (179 to 180°).", "This is the lowest state found from 12 collinear starts. The list's distances and energies, per Cu, are from rougher runs with fewer k-points, on the structure relaxed from parallel spins. With the full k-points, and relaxed only where that promised a gain, the best other state lies within 0.1 meV per Cu of it. The list leaves out further states, from +6.4 up.", "The Cu ions lie on a symmetry axis and, by a rough count from the net moment, may have their d level partly filled, and no run started from a Jahn–Teller distortion that alternates from ion to ion. So r²SCAN could have missed a gap that needs such a distortion, or an order of the orbitals or charges.", "It is a half-metal, with its gap in the majority spin."]}}